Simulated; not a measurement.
{"material": "Im-3m V(111) on P6₄22 TaSi₂(0001)", "family": "joints between two conductors", "design": {"substrate": "TaSi2", "film": "V", "fit": 1}, "method": "One abrupt interface between two stoichiometric slabs in vacuum, at 0 K, with the film strained to the substrate. Indices are on the axes of each space group's standard setting. Each crystal was relaxed beforehand in r²SCAN+rVV10 in VASP. The learned potential PET-MAD ranked its faces and endings, and with D3 chose the arrangement, and but for magnetic metals and some other magnets set the film's thinning and inner displacements and each slab's far face, which DFT holds as they are. r²SCAN+rVV10 in our DFT code (PAW, 480 eV, dipole correction) relaxed up to 6 Å on each side of the interface, and the same atoms of each slab alone, for up to three pairs of endings. The values are those of the pair with the highest work of separation less the cost of its two cuts, which is the potential's less what the bare slabs gain in DFT.", "check_against_measurements": {"summary": "The works were compared with published values for 30 pairs. The 6 pairs of solid elements, whose values rest on estimated surface energies, were 0.27 J/m² off (root mean square), but the 24 of a metal on a carbide, nitride or boride, mostly measured as liquid drops and then raised by 28% (the median by which the solid metals' calculated surface energies exceed their liquids' measured surface tensions), were 1.3 J/m² too high on average, and their differences hardly beat predicting none (1.15 against 1.26 J/m²). The work functions of 41 faces, nearly all of elements, were 0.31 eV off, and 0.11 eV too low on average. Works between other compounds, and the distance, are unchecked. About a fifth of the library was added after this comparison: most of its magnets, ordered alloys and semimetals, every crystal of over 24 atoms, and those with Pr, Nd or a noble gas.", "properties": {"work of separation": {"bar": "missed, with an error in a change of 1.18 J/m², against a bar of 0.45 and 1.44 for predicting no change", "least_change_taken_as_resolved": "1.45 J/m²"}, "contact potential": {"bar": "missed, with an error in a change of 0.41 eV, against a bar of 0.30 and 0.82 for predicting no change", "least_change_taken_as_resolved": "0.45 eV"}}}, "warnings": ["V is taken to have no magnetic order, and so has no spin here, whether or not r²SCAN would give it a moment.", "Nothing tests how far the two crystals would react in time, or whether this interface could be grown. Other faces, endings or oxygen contents can give very different values."], "caution": "Some of these results are doubtful; see the notes after them.", "substrate": {"formula": "TaSi2", "space_group": "P6_422", "lattice_lengths_A": [4.767, 4.767, 6.553], "face": "(0001)", "cells_in_the_ending": 1, "outer_planes_before_relaxing": "TaSi₂, TaSi₂ at 2.2 Å", "on_the_relaxed_bare_face": "each element's outermost atom lies at a depth of 0.0 Å for Si and 0.2 Å for Ta", "bare_work_function_eV": 4.32}, "film": {"formula": "V", "space_group": "Im-3m", "lattice_lengths_A": [2.979, 2.979, 2.979], "face": "(111)", "cells_in_the_ending": 1, "outer_planes_before_relaxing": "V, V at 0.9 Å, V at 1.7 Å, V at 2.6 Å", "note": "The lattice lengths are the unstrained crystal's, and the bare levels the strained film's.", "bare_work_function_eV": 3.67}, "fit": "4 cells of V(111) on 3 of TaSi₂(0001), with [1-10] along [1-100], in 59.0 Å² and 110 atoms; the film is strained by −2.0% and −2.0% in the plane and +3.2% along its normal", "values": {"work_of_separation_J_per_m2": 4.88, "shortest_distance_across_A": 2.36, "contact_potential_eV": -0.65}, "standard_errors": {}, "definitions": {"work_of_separation_J_per_m2": "The energy to part the interface into two relaxed slabs, with the film still strained.", "shortest_distance_across_A": "The shortest distance between an atom of the substrate and one of the film.", "contact_potential_eV": "The film's work function less the substrate's, on the bare faces that join."}, "search": ["the learned potential PET-MAD, with D3's dispersion, relaxed 32 placings, and has a work of separation of 5.12 J/m² for this one", "TaSi₂ ends, before relaxing and in one cell of its face, in TaSi₂, TaSi₂ at 2.2 Å"], "other_endings": [], "bonding": "shortest distance across 2.36 Å (V–Si, the film's atom first); contacts within 1.17 times their covalent radii and 0.7 Å of both atoms' shortest: V–Si 23.7 per nm² at 2.36–2.72 Å, V–Ta 27.1 per nm² at 2.74–3.21 Å", "structure": {"cell_A": [[0.0, 8.257, 0.0], [-7.151, -4.129, 0.0], [0.0, 0.0, 38.4]], "symbols": "Ta Si Si Ta Si Si Ta Si Si Ta Si Si Ta Si Si Ta Si Si Ta Si Si Ta Si Si Ta Si Si Ta Si Si Ta Si Si Ta Si Si Ta Si Si Ta Si Si Ta Si Si Ta Si Si Ta Si Si Ta Si Si V V V V V V V V V V V V V V V V V V V V V V V V V V V V V V V V V V V V V V V V V V V V V V V V V V V V V V V V", "substrate_atoms": 54, "positions_from_the_learned_potential_A": [[-3.57, 2.06, 7.45], [-6.0, 3.4, 7.34], [-1.16, 0.73, 7.34], [-2.38, 0.0, 9.54], [-2.38, 2.82, 9.54], [-4.77, 1.31, 9.54], [-1.19, 2.06, 11.71], [-3.52, 3.47, 11.71], [-3.63, 0.67, 11.71], [-3.57, 2.06, 13.9], [-6.02, 3.47, 13.88], [-1.12, 0.66, 13.87], [-2.37, 0.0, 15.99], [-2.35, 2.81, 16.12], [-4.8, 1.32, 16.04], [-1.19, 2.06, 18.41], [-3.58, 3.5, 18.23], [-3.5, 0.72, 18.1], [-5.96, -2.06, 7.45], [-1.23, 3.4, 7.34], [-3.54, 4.86, 7.34], [-4.77, 4.13, 9.54], [-4.76, -1.31, 9.54], [-0.0, 1.31, 9.54], [-3.58, 6.19, 11.71], [-5.91, -0.66, 11.71], [-6.01, -3.46, 11.71], [-5.96, -2.06, 13.91], [-1.27, 3.47, 13.87], [-3.52, 4.78, 13.87], [-4.77, 4.12, 16.03], [-4.72, -1.32, 16.05], [-0.03, 1.33, 16.12], [-3.59, -2.04, 18.3], [-6.02, -0.78, 18.11], [-5.92, 4.83, 18.21], [-1.19, 6.19, 7.45], [-3.61, -0.73, 7.34], [-5.93, 0.73, 7.34], [-0.0, 4.13, 9.54], [-7.15, 2.82, 9.54], [-2.38, 5.44, 9.54], [-5.96, 2.06, 11.71], [-1.14, 7.59, 11.71], [-1.24, 4.79, 11.71], [-1.19, 6.19, 13.9], [-3.64, -0.66, 13.86], [-5.9, 0.66, 13.86], [-0.02, 4.13, 15.99], [-7.14, 2.81, 16.06], [-2.42, 5.44, 16.07], [-5.95, 2.03, 18.25], [-1.24, 7.46, 18.21], [-1.22, 4.91, 18.21], [-5.99, -1.99, 31.06], [-0.03, 0.08, 30.26], [-4.8, 4.21, 29.64], [-5.99, -1.98, 28.67], [-0.03, 4.21, 27.78], [-4.8, 4.21, 26.89], [-5.99, -1.98, 26.03], [-0.03, 0.09, 25.14], [-4.77, 4.26, 24.25], [-5.97, -2.03, 23.3], [-0.03, 0.09, 22.54], [-4.77, 4.18, 21.52], [-5.93, -2.11, 20.41], [-7.13, 4.05, 20.12], [-5.99, 2.14, 31.06], [-0.03, 4.2, 30.26], [-4.8, 0.08, 29.64], [-5.99, 2.15, 28.67], [-0.03, 0.08, 27.78], [-4.8, 0.08, 26.89], [-5.99, 2.15, 26.03], [-0.06, 4.21, 25.14], [-4.79, 0.07, 24.38], [-6.01, 2.19, 23.5], [-0.12, 4.16, 22.59], [-4.83, 0.16, 22.12], [-5.95, 2.11, 21.03], [-0.02, 4.19, 20.18], [-2.41, 0.08, 31.06], [-3.6, -1.99, 30.26], [-1.22, 6.27, 29.64], [-2.41, 0.08, 28.67], [-3.61, 2.15, 27.78], [-1.22, 6.28, 26.89], [-2.42, 0.09, 26.03], [-3.6, -2.0, 25.12], [-1.28, 6.27, 24.26], [-2.38, 0.04, 23.33], [-3.62, -1.99, 22.23], [-1.21, 6.24, 21.61], [-2.35, -0.08, 20.48], [-4.7, -0.11, 19.96], [-2.41, 4.21, 31.06], [-3.6, 2.14, 30.26], [-1.22, 2.14, 29.64], [-2.41, 4.21, 28.67], [-3.61, -1.98, 27.78], [-1.22, 2.15, 26.89], [-2.42, 4.22, 26.03], [-3.58, 2.18, 25.15], [-1.21, 2.13, 24.24], [-2.44, 4.24, 23.28], [-3.51, 2.21, 22.58], [-1.19, 2.08, 21.45], [-2.44, 4.26, 20.39], [-3.59, 2.08, 20.13]], "relaxed_positions_A": [[-3.57, 2.06, 7.45], [-6.0, 3.4, 7.34], [-1.16, 0.73, 7.34], [-2.38, 0.0, 9.54], [-2.38, 2.82, 9.54], [-4.77, 1.31, 9.54], [-1.19, 2.06, 11.71], [-3.52, 3.47, 11.71], [-3.63, 0.67, 11.71], [-3.57, 2.07, 13.9], [-6.02, 3.47, 13.9], [-1.12, 0.66, 13.89], [-2.37, 0.0, 16.03], [-2.36, 2.83, 16.14], [-4.79, 1.32, 16.08], [-1.2, 2.05, 18.43], [-3.59, 3.53, 18.31], [-3.5, 0.73, 18.17], [-5.96, -2.06, 7.45], [-1.23, 3.4, 7.34], [-3.54, 4.86, 7.34], [-4.77, 4.13, 9.54], [-4.76, -1.31, 9.54], [-0.0, 1.31, 9.54], [-3.58, 6.19, 11.71], [-5.91, -0.66, 11.71], [-6.01, -3.46, 11.71], [-5.96, -2.06, 13.91], [-1.27, 3.48, 13.89], [-3.51, 4.78, 13.89], [-4.77, 4.12, 16.07], [-4.73, -1.31, 16.09], [-0.03, 1.32, 16.14], [-3.58, -2.01, 18.34], [-6.03, -0.77, 18.18], [-5.9, 4.82, 18.28], [-1.19, 6.19, 7.45], [-3.61, -0.73, 7.34], [-5.93, 0.73, 7.34], [-0.0, 4.13, 9.54], [-7.15, 2.82, 9.54], [-2.38, 5.44, 9.54], [-5.96, 2.06, 11.71], [-1.14, 7.59, 11.71], [-1.24, 4.79, 11.71], [-1.19, 6.19, 13.9], [-3.64, -0.65, 13.88], [-5.89, 0.65, 13.89], [-0.02, 4.14, 16.02], [-7.13, 2.8, 16.09], [-2.42, 5.44, 16.1], [-5.95, 2.03, 18.29], [-1.24, 7.45, 18.27], [-1.21, 4.94, 18.3], [-5.97, -1.95, 31.13], [-0.01, 0.11, 30.32], [-4.78, 4.25, 29.7], [-5.97, -1.94, 28.74], [-0.01, 4.25, 27.85], [-4.78, 4.25, 26.96], [-5.97, -1.94, 26.09], [-0.03, 0.1, 25.22], [-4.76, 4.27, 24.32], [-5.96, -2.02, 23.33], [-0.05, 0.11, 22.61], [-4.77, 4.2, 21.55], [-5.99, -2.11, 20.45], [-7.13, 4.07, 20.18], [-5.97, 2.18, 31.13], [-0.01, 4.24, 30.32], [-4.78, 0.12, 29.7], [-5.97, 2.19, 28.74], [-0.01, 0.12, 27.85], [-4.78, 0.12, 26.96], [-5.97, 2.19, 26.09], [-0.06, 4.22, 25.22], [-4.77, 0.07, 24.42], [-6.02, 2.21, 23.53], [-0.14, 4.18, 22.67], [-4.84, 0.18, 22.18], [-5.98, 2.14, 21.12], [-0.02, 4.15, 20.26], [-2.4, 0.12, 31.13], [-3.58, -1.95, 30.32], [-1.2, 6.31, 29.7], [-2.4, 0.12, 28.74], [-3.59, 2.19, 27.85], [-1.21, 6.32, 26.96], [-2.4, 0.13, 26.09], [-3.6, -1.98, 25.23], [-1.29, 6.29, 24.33], [-2.39, 0.04, 23.33], [-3.61, -1.99, 22.32], [-1.23, 6.24, 21.64], [-2.33, -0.02, 20.51], [-4.68, -0.15, 20.01], [-2.4, 4.25, 31.13], [-3.58, 2.18, 30.32], [-1.2, 2.18, 29.7], [-2.4, 4.25, 28.74], [-3.59, -1.94, 27.85], [-1.21, 2.19, 26.96], [-2.4, 4.25, 26.09], [-3.56, 2.22, 25.24], [-1.21, 2.12, 24.29], [-2.43, 4.24, 23.36], [-3.51, 2.24, 22.65], [-1.2, 2.11, 21.53], [-2.41, 4.2, 20.48], [-3.57, 2.07, 20.19]], "largest_force_eV_per_A": 0.017}, "notes_on_the_results": {"warnings": ["The joined cell has rearranged, moving an atom of V in V by 2.1 Å, and another search could end elsewhere."]}, "run_times": ["structure search with the learned potential PET-MAD and D3 (110 atoms): 244 s on 16 vCPUs (AMD EPYC).", "r²SCAN+rVV10 relaxation of a slab in our DFT code, 3 runs (54 to 110 atoms): 72 to 236 s each on 16 vCPUs (Intel Xeon).", "r²SCAN+rVV10 single point of a slab in our DFT code (110 atoms): 173 s on 60 vCPUs (AMD EPYC).", "r²SCAN+rVV10 single point of a slab in our DFT code, 2 runs (54 to 56 atoms): 62 to 198 s each on 16 vCPUs (Intel Xeon)."]}